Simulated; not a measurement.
{"formula": "AuF2", "space_group": "I4/mcm", "property": "spin–orbit splittings at the band edges", "method": {"name": "r²SCAN with spin–orbit coupling", "program": "dft", "known_error": "In our tests on 11 semiconductors with no atom heavier than tellurium, r²SCAN's split-off energies were typically 5% under the measured ones (in Carrier and Wei, arXiv:cond-mat/0403409), while its gaps are usually too narrow, and its spin splittings have had only one test against measurement (Sakano et al., arXiv:1205.3005)."}, "notes": ["The bands, and so the gap, were made self-consistent with spin–orbit coupling, with no atom moved.", "The crystal has an inversion, which with time reversal keeps every level twofold, so no band's spins are split.", "The remaining notes are on the crystal's structure and ground state.", "With spin–orbit coupling a gap in r²SCAN is usually too narrow, so it needn't be nearer the real one than the gap without."], "caution": "The crystal's structure or ground state is in some doubt; see the notes after the results.", "structure": {"cell": {"a": 5.772, "c": 10.835}, "sites": [["Au", "4a", 0, 0, 0.25], ["Au", "4d", 0, 0.5, 0], ["F", "16l", 0.1706, 0.6706, 0.1276]], "relaxed_in": "r²SCAN", "starting_structure": "a calculated one from the Alexandria database"}, "values": {"r²SCAN_gap_without_the_coupling_eV": 0.76, "r²SCAN_gap_with_the_coupling_eV": 0.55, "valence_top_at": "Γ", "conduction_bottom_at": "Γ", "valence_spin_splitting_meV": 0, "valence_spin_splitting_coefficient_α_eV_Å": 0, "conduction_spin_splitting_meV": 0, "conduction_spin_splitting_coefficient_α_eV_Å": 0}, "ground_state": {"method": "r²SCAN", "program": "dft", "energy_above_hull_meV_per_atom": 82, "magnetic_order": "none"}, "notes_on_the_results": {"notes": ["Without the coupling, neither edge is a threefold level that lies clear of the other bands, so no split-off energy is given.", "The remaining notes are on the crystal's structure and ground state.", "Another structure of this formula, one built by analogy with a form of AgF₂, in space group Cmce, lies 20 meV per atom below the crystal.", "In our tests on compounds of Rh, Ir, Pd, Pt or Au with oxygen or a halogen, so narrow a gap in r²SCAN was typically 45 to 65% narrower than HSE06's, which may itself be too wide."]}, "run_times": {"this_property": ["r²SCAN+SOC single point with band energies (12 atoms, 75 k-points, with a search for the band edges over many further k-points): 17 s on 16 vCPUs (Intel Xeon)."]}}